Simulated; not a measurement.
{"formula": "Pd2Ag3Au6", "space_group": "C2/m", "property": "electric field gradients and quadrupole couplings", "method": {"name": "r²SCAN", "program": "our DFT code", "known_error": "These runs use's own PAW data, which differ from the ground state's."}, "notes": ["The gradients are for atoms at rest. Vzz is the tensor's principal value of largest size. A coupling is the size of eQVzz/h, for the isotope's tabulated quadrupole moment Q (Stone, IAEA, INDC(NDS)-0833, 2021). A site's number counts its element's sites in the structure's order.", "Spin–orbit coupling is left out, which can move the gradients at and beside Au. In our tests it moved some heavy elements' by next to nothing, and Bi's in Bi₂Se₃ by over half."], "caution": "Some of these results are doubtful; see the notes after them.", "values": {"sites": {"Pd": {"Vzz_1e21_V_per_m2": -1.58, "asymmetry": 0.75, "isotope": "105Pd", "quadrupole_coupling_size_MHz": 25.1, "highest_NQR_line_MHz": 6.93}, "Ag1": {"Vzz_1e21_V_per_m2": 2.46, "asymmetry": 0.35}, "Ag2": {"Vzz_1e21_V_per_m2": 2.31, "asymmetry": 0.48}, "Au1": {"Vzz_1e21_V_per_m2": 4.36, "asymmetry": 0.41, "Vzz_axis": "at 88° to its shortest bond (to Pd)", "isotope": "197Au", "quadrupole_coupling_size_MHz": 57.6, "highest_NQR_line_MHz": 29.6}, "Au2": {"Vzz_1e21_V_per_m2": 3.07, "asymmetry": 0.57, "Vzz_axis": "at 42° to its shortest bond (to Ag)", "isotope": "197Au", "quadrupole_coupling_size_MHz": 40.7, "highest_NQR_line_MHz": 21.4}, "Au3": {"Vzz_1e21_V_per_m2": 6.11, "asymmetry": 0.62, "Vzz_axis": "at 72° to its shortest bond (to Pd)", "isotope": "197Au", "quadrupole_coupling_size_MHz": 80.9, "highest_NQR_line_MHz": 43.0}}}, "structure": {"cell": {"a": 9.58, "b": 2.886, "c": 13.466, "beta": 89.95}, "sites": [["Pd", "4i", 0.1814, 0, 0.2715], ["Ag", "2a", 0, 0, 0], ["Ag", "4i", 0.0935, 0, 0.6356], ["Au", "4i", 0.2713, 0, 0.9069], ["Au", "4i", 0.3637, 0, 0.5498], ["Au", "4i", 0.4569, 0, 0.1852]], "relaxed_in": "r²SCAN", "starting_structure": "a calculated one from the Alexandria database"}, "ground_state": {"method": "r²SCAN", "program": "our DFT code", "energy_above_hull_meV_per_atom": 9, "magnetic_order": "none"}, "notes_on_the_results": {"notes": ["At Au1, a coarser mesh of k-points changes the gradient by 8%.", "At Au2, a coarser mesh of k-points changes the gradient by 14%.", "At Au3, a coarser mesh of k-points changes the gradient by 7%.", "By Löwdin's projections in our DFT code, Au1's d orbitals hold 9.77 electrons, and dxy + dx²−y² − (dxz + dyz)/2 − dz² is −0.01, with z along the axis of Vzz; Au2's d orbitals hold 9.78 electrons, and dxy + dx²−y² − (dxz + dyz)/2 − dz² is −0.01, with z along the axis of Vzz; Au3's d orbitals hold 9.78 electrons, and dxy + dx²−y² − (dxz + dyz)/2 − dz² is −0.01, with z along the axis of Vzz. These counts move charge from anions to cations, so they compare only between sites with like neighbours, and to about 0.03 electron. A positive imbalance makes Vzz more positive, but uneven p orbitals, which aren't counted, often outweigh it.", "The gradient at Pd is what is left of large parts that cancel. In our repeats of gradients over 0.3 × 10²¹ V/m² that passed our other checks, our DFT code's and VASP's sizes differed by over a quarter at 3 of 36 sites of Pd.", "The gradient at Au1, Au2 and Au3 is less sure than the known error says. Those of linear gold(I) were 11 to 38% too small, and those of square-planar gold(III) up to 1.9 mm/s off, most of all where the measured one is near zero.", "At Pd, Ag1 and Ag2, a coarser mesh of k-points may change the gradient by up to a quarter, or by 0.04 × 10²¹ V/m² where it is small."]}, "run_times": {"this_property": ["Our DFT code, r²SCAN single point with electric field gradients (11 atoms, 1,152 k-points): 1.9 min on 16 vCPUs (Intel Xeon).", "Our DFT code, r²SCAN single point with electric field gradients on a coarser k-mesh as a check (11 atoms, 576 k-points): 2.1 min on 4 vCPUs (Intel Xeon).", "Our DFT code, r²SCAN single point (11 atoms, 576 k-points): 59 s on 16 vCPUs (Intel Xeon).", "Together these used 54 vCPU-minutes."]}}